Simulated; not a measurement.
{"formula": "KNiPuS3", "space_group": "Cmcm", "property": "band gap", "method": {"name": "HSE06, without phonons or spin–orbit coupling", "program": "dft", "known_error": "In our tests HSE06 left no gap in two magnets that are measured to have one of about 1 eV or more."}, "notes": ["The calculation keeps the crystal's symmetry, so it could miss a gap that needs orbitals or charges to order, or atoms to pair.", "The remaining notes are on the crystal's structure and ground state.", "A partly filled 5f shell has several states in r²SCAN, and a calculation can end in one that is up to 0.1 eV per atom above the lowest, with another gap and another ranking of the magnetic orders.", "r²SCAN puts the filled 5f levels of plutonium too high and the empty ones too low, so the real gap may be much wider than r²SCAN's.", "r²SCAN can choose the wrong magnetic order, or give one to a crystal that really has none."], "caution": "Some of these results are doubtful; see the notes after them.", "structure": {"cell": {"a": 3.969, "b": 13.761, "c": 10.358}, "sites": [["K", "4c", 0, 0.2591, 0.25], ["Ni", "4c", 0, 0.5339, 0.25], ["Pu", "4a", 0, 0, 0], ["S", "4c", 0, 0.9459, 0.25], ["S", "8f", 0, 0.376, 0.568]], "relaxed_in": "r²SCAN", "starting_structure": "a calculated one from the Open Quantum Materials Database"}, "values": {"band_gap_eV": 0.0}, "ground_state": {"method": "r²SCAN", "program": "dft", "energy_above_hull_meV_per_atom": 4, "band_gap_eV": 0.09, "band_gap_with_spin_orbit_eV": 0.0, "magnetic_order": "antiferromagnetic", "kind_of_order_is_decided_in_this_method": false}, "notes_on_the_results": {"notes": ["HSE06's state is the lower of two that were found with the d or f orbitals filled differently, by 15 meV per atom.", "The remaining notes are on the crystal's structure and ground state.", "The ground state's moments on plutonium are the spins alone, without the orbital moments that spin–orbit coupling brings. The real moments on plutonium, and their order, may be quite different, or they may vanish.", "The magnetic order is undecided, since the lowest states are too close to rank with confidence."]}, "run_times": {"this_property": ["HSE06 single point with band energies, 2 runs (24 atoms, 12 k-points, bands at 5 k-points, spin-polarised): 17 to 36 min each on 32 vCPUs (AMD EPYC).", "PBEsol+U single point, 2 runs (24 atoms, 6 k-points, spin-polarised): 17 to 56 s each on 4 vCPUs (AMD EPYC).", "PBEsol+U search for the lowest filling of the orbitals (24 atoms, 6 k-points, spin-polarised, light settings): 6.8 min on 4 vCPUs (AMD EPYC).", "Together these used 29 vCPU-hours."]}}